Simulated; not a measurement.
{"material": "amorphous Ta₀.₅Ti₀.₅O₁.₆₄N₀.₄₁ on GaN", "family": "amorphous insulators on GaN and silicon carbide", "design": {"channel": "GaN", "host": "Ti", "guest": "Ta", "share": 0.5, "nitrogen": 0.2}, "what": "one periodic stack of amorphous Ta₀.₅Ti₀.₅O₁.₆₄N₀.₄₁ and GaN(0001), with two interfaces", "formula": "Ga120Ta18Ti18H18N136O66", "method": "Quenched from the melt with the learned potential PET-MAD, and partly relaxed in r²SCAN with the channel's inner planes held. The barriers use this stack's line-up, HSE06 edges for the channel, and dielectric-dependent PBE0 edges for the vibrating glass. The channel is two mirrored halves, whose backs are capped with hydrogen and face each other across a gap.", "check_against_measurements": {"summary": "Barriers for holes were compared with 18 photoemission values from three groups, mostly of simple oxides on GaN. A change of insulator within one group's values was 0.63 eV off, against 1.03 eV for predicting no change, but among the metal oxides alone it was hardly better than predicting no change. Barriers for electrons failed the same check (1.6 eV off, no better than no change), and oxynitrides, the interface's own dipole and the other properties are unchecked.", "properties": {"barrier for holes": {"bar": "missed, with an error in a change of 0.63 eV, where 0.5 was allowed and predicting no change gives 1.03", "least_change_taken_as_resolved": "0.65 eV"}}, "failed": {"barrier for electrons": "an error in a change of 1.63 eV, against a bar of 0.50 and 1.60 for predicting no change"}}, "known_limit": "Against 12 measured cases on GaN and SiC, ten of this method's conduction edges were within about 0.8 eV, as often high as low. MgO's was about 3 eV too low, and that of an oxide of Al and Ti 1.5 eV too high. So a change in the barrier for electrons between insulators was no better than predicting none.", "caveats": ["By our own rule, a cell is partly crystallised if its cations' strongest Bragg peak is over half a perfect crystal's. Glassy ones have 0.15 to 0.4 of it, and some lie between.", "The hybrid's gaps of these glasses can miss those of real films by about 2 eV either way. Silica's is 9.9 eV against a measured 8.9 (Afanas'ev and Stesmans, 2000), and MgO's barriers on GaN are 2.3 eV for holes and 0.1 for electrons, against a measured 1.2 and 2.8 (Supardan and colleagues, 2019)."], "against_photoemission": "This very pair wasn't compared. In the check's Ta₂O₅ on GaN, the insulator's conduction edge over the channel's valence edge is 0.78 eV above one group's measured value, and the barrier for holes is 0.44 eV above one group's measured value. In the check's TiO₂ on GaN, the insulator's conduction edge over the channel's valence edge is 0.53 eV above one group's measured value, and the barrier for holes is 0.34 eV above one group's measured value. Nitrogen moves the valence edge, and this design may miss by another amount.", "quench_ps": 13.8, "partly_crystallised": false, "strongest_bragg_peak_of_the_cations": 0.257, "barriers_ev": {"electrons": 0.533, "holes": -0.0}, "r2scan_gap_at_one_k_point_ev": 2.316, "largest_force_left_ev_angstrom": 0.144, "structure_from_learned_potential": {"lattice_angstrom": [[9.567, 5.524, 0.0], [-9.567, 5.524, 0.0], [0.0, 0.0, 46.095]], "sites_fractional": [["Ga", 0.0041, 0.5011, 0.6073], ["Ga", 0.1717, 0.8345, 0.6066], ["Ga", 0.9999, 0.996, 0.6094], ["Ga", 0.1675, 0.3346, 0.6079], ["Ga", 0.3337, 0.6686, 0.6073], ["Ga", 0.3364, 0.1674, 0.6083], ["Ga", 0.4997, 0.4975, 0.6083], ["Ga", 0.6692, 0.8364, 0.6072], ["Ga", 0.5043, 0.0035, 0.6093], ["Ga", 0.6695, 0.3353, 0.6087], ["Ga", 0.8365, 0.6688, 0.6087], ["Ga", 0.8345, 0.1707, 0.6077], ["N", 0.1679, 0.6667, 0.5935], ["N", 0.3372, 0.0027, 0.5941], ["N", 0.1668, 0.1649, 0.5959], ["N", 0.3347, 0.5004, 0.5941], ["N", 0.5019, 0.8369, 0.5942], ["N", 0.5025, 0.334, 0.5947], ["N", 0.6685, 0.6664, 0.5949], ["N", 0.8369, 0.0034, 0.5953], ["N", 0.6678, 0.1694, 0.5938], ["N", 0.8358, 0.5014, 0.5948], ["N", 0.0031, 0.8326, 0.5943], ["N", 0.0014, 0.3346, 0.594], ["Ga", 0.1668, 0.6665, 0.5516], ["Ga", 0.3345, 0.0007, 0.5521], ["Ga", 0.1666, 0.166, 0.5528], ["Ga", 0.3336, 0.5, 0.5521], ["Ga", 0.5002, 0.8344, 0.5522], ["Ga", 0.5006, 0.3334, 0.5523], ["Ga", 0.6669, 0.6662, 0.5524], ["Ga", 0.8341, 0.0007, 0.5525], ["Ga", 0.6663, 0.1669, 0.5522], ["Ga", 0.8334, 0.5001, 0.5525], ["Ga", 0.0002, 0.8331, 0.5522], ["Ga", 0.0, 0.3335, 0.552], ["N", 0.0, 0.5, 0.5385], ["N", 0.1667, 0.8333, 0.5385], ["N", 0.0, 0.0, 0.5385], ["N", 0.1667, 0.3333, 0.5385], ["N", 0.3333, 0.6667, 0.5385], ["N", 0.3333, 0.1667, 0.5385], ["N", 0.5, 0.5, 0.5385], ["N", 0.6667, 0.8333, 0.5385], ["N", 0.5, 0.0, 0.5385], ["N", 0.6667, 0.3333, 0.5385], ["N", 0.8333, 0.6667, 0.5385], ["N", 0.8333, 0.1667, 0.5385], ["Ga", 0.0, 0.5, 0.496], ["Ga", 0.1667, 0.8333, 0.496], ["Ga", 0.0, 0.0, 0.496], ["Ga", 0.1667, 0.3333, 0.496], ["Ga", 0.3333, 0.6667, 0.496], ["Ga", 0.3333, 0.1667, 0.496], ["Ga", 0.5, 0.5, 0.496], ["Ga", 0.6667, 0.8333, 0.496], ["Ga", 0.5, 0.0, 0.496], ["Ga", 0.6667, 0.3333, 0.496], ["Ga", 0.8333, 0.6667, 0.496], ["Ga", 0.8333, 0.1667, 0.496], ["N", 0.1667, 0.6667, 0.4821], ["N", 0.3333, 1.0, 0.4821], ["N", 0.1667, 0.1667, 0.4821], ["N", 0.3333, 0.5, 0.4821], ["N", 0.5, 0.8333, 0.4821], ["N", 0.5, 0.3333, 0.4821], ["N", 0.6667, 0.6667, 0.4821], ["N", 0.8333, 1.0, 0.4821], ["N", 0.6667, 0.1667, 0.4821], ["N", 0.8333, 0.5, 0.4821], ["N", 0.0, 0.8333, 0.4821], ["N", 1.0, 0.3333, 0.4821], ["Ga", 0.1667, 0.6667, 0.4397], ["Ga", 0.3333, 1.0, 0.4397], ["Ga", 0.1667, 0.1667, 0.4397], ["Ga", 0.3333, 0.5, 0.4397], ["Ga", 0.5, 0.8333, 0.4397], ["Ga", 0.5, 0.3333, 0.4397], ["Ga", 0.6667, 0.6667, 0.4397], ["Ga", 0.8333, 1.0, 0.4397], ["Ga", 0.6667, 0.1667, 0.4397], ["Ga", 0.8333, 0.5, 0.4397], ["Ga", 0.0, 0.8333, 0.4397], ["Ga", 1.0, 0.3333, 0.4397], ["N", 0.0, 0.5, 0.4258], ["N", 0.1667, 0.8333, 0.4258], ["N", 0.0, 0.0, 0.4258], ["N", 0.1667, 0.3333, 0.4258], ["N", 0.3333, 0.6667, 0.4258], ["N", 0.3333, 0.1667, 0.4258], ["N", 0.5, 0.5, 0.4258], ["N", 0.6667, 0.8333, 0.4258], ["N", 0.5, 0.0, 0.4258], ["N", 0.6667, 0.3333, 0.4258], ["N", 0.8333, 0.6667, 0.4258], ["N", 0.8333, 0.1667, 0.4258], ["Ga", 0.0, 0.5, 0.3833], ["Ga", 0.1667, 0.8333, 0.3833], ["Ga", 0.0, 0.0, 0.3833], ["Ga", 0.1667, 0.3333, 0.3833], ["Ga", 0.3333, 0.6667, 0.3833], ["Ga", 0.3333, 0.1667, 0.3833], ["Ga", 0.5, 0.5, 0.3833], ["Ga", 0.6667, 0.8333, 0.3833], ["Ga", 0.5, 0.0, 0.3833], ["Ga", 0.6667, 0.3333, 0.3833], ["Ga", 0.8333, 0.6667, 0.3833], ["Ga", 0.8333, 0.1667, 0.3833], ["N", 0.1667, 0.6667, 0.3694], ["N", 0.3333, 1.0, 0.3694], ["N", 0.1667, 0.1667, 0.3694], ["N", 0.3333, 0.5, 0.3694], ["N", 0.5, 0.8333, 0.3694], ["N", 0.5, 0.3333, 0.3694], ["N", 0.6667, 0.6667, 0.3694], ["N", 0.8333, 1.0, 0.3694], ["N", 0.6667, 0.1667, 0.3694], ["N", 0.8333, 0.5, 0.3694], ["N", 0.0, 0.8333, 0.3694], ["N", 1.0, 0.3333, 0.3694], ["H", 0.3333, 1.0, 0.3473], ["H", 0.1667, 0.1667, 0.3473], ["H", 0.3333, 0.5, 0.3473], ["H", 0.5, 0.8333, 0.3473], ["H", 0.6667, 0.6667, 0.3473], ["H", 0.6667, 0.1667, 0.3473], ["H", 0.8333, 0.5, 0.3473], ["H", 0.0, 0.8333, 0.3473], ["H", 1.0, 0.3333, 0.3473], ["Ga", 0.0017, 0.5046, 0.0017], ["Ga", 0.1593, 0.8326, 1.0], ["Ga", 0.9929, 0.9956, 0.9981], ["Ga", 0.1685, 0.3398, 0.9991], ["Ga", 0.3334, 0.6737, 0.0012], ["Ga", 0.3354, 0.1737, 0.9982], ["Ga", 0.5005, 0.5069, 0.9988], ["Ga", 0.6639, 0.8353, 0.0028], ["Ga", 0.5006, 0.0053, 0.9997], ["Ga", 0.6681, 0.3392, 0.0011], ["Ga", 0.8274, 0.6696, 0.004], ["Ga", 0.8393, 0.1662, 0.9981], ["N", 0.1667, 0.6721, 0.015], ["N", 0.3297, 0.0028, 0.0122], ["N", 0.1632, 0.1668, 0.011], ["N", 0.3329, 0.5033, 0.0139], ["N", 0.4981, 0.8407, 0.0151], ["N", 0.5004, 0.3388, 0.0139], ["N", 0.6603, 0.6677, 0.0162], ["N", 0.8341, 0.002, 0.0144], ["N", 0.6733, 0.172, 0.0124], ["N", 0.8343, 0.5033, 0.0145], ["N", 0.9967, 0.8364, 0.0151], ["N", 1.0, 0.3342, 0.0133], ["Ga", 0.1671, 0.6679, 0.0568], ["Ga", 0.3328, 0.0004, 0.0555], ["Ga", 0.1661, 0.1663, 0.0551], ["Ga", 0.3336, 0.5002, 0.0561], ["Ga", 0.4995, 0.8344, 0.0569], ["Ga", 0.4997, 0.3343, 0.0561], ["Ga", 0.6649, 0.6662, 0.0575], ["Ga", 0.8343, 0.0007, 0.0564], ["Ga", 0.6683, 0.1671, 0.0557], ["Ga", 0.8336, 0.5, 0.0569], ["Ga", 0.0003, 0.8347, 0.0569], ["Ga", 0.9999, 0.3326, 0.056], ["N", 0.0, 0.5, 0.0702], ["N", 0.1667, 0.8333, 0.0702], ["N", 0.0, 0.0, 0.0702], ["N", 0.1667, 0.3333, 0.0702], ["N", 0.3333, 0.6667, 0.0702], ["N", 0.3333, 0.1667, 0.0702], ["N", 0.5, 0.5, 0.0702], ["N", 0.6667, 0.8333, 0.0702], ["N", 0.5, 0.0, 0.0702], ["N", 0.6667, 0.3333, 0.0702], ["N", 0.8333, 0.6667, 0.0702], ["N", 0.8333, 0.1667, 0.0702], ["Ga", 0.0, 0.5, 0.1127], ["Ga", 0.1667, 0.8333, 0.1127], ["Ga", 0.0, 0.0, 0.1127], ["Ga", 0.1667, 0.3333, 0.1127], ["Ga", 0.3333, 0.6667, 0.1127], ["Ga", 0.3333, 0.1667, 0.1127], ["Ga", 0.5, 0.5, 0.1127], ["Ga", 0.6667, 0.8333, 0.1127], ["Ga", 0.5, 0.0, 0.1127], ["Ga", 0.6667, 0.3333, 0.1127], ["Ga", 0.8333, 0.6667, 0.1127], ["Ga", 0.8333, 0.1667, 0.1127], ["N", 0.1667, 0.6667, 0.1266], ["N", 0.3333, 1.0, 0.1266], ["N", 0.1667, 0.1667, 0.1266], ["N", 0.3333, 0.5, 0.1266], ["N", 0.5, 0.8333, 0.1266], ["N", 0.5, 0.3333, 0.1266], ["N", 0.6667, 0.6667, 0.1266], ["N", 0.8333, 1.0, 0.1266], ["N", 0.6667, 0.1667, 0.1266], ["N", 0.8333, 0.5, 0.1266], ["N", 0.0, 0.8333, 0.1266], ["N", 1.0, 0.3333, 0.1266], ["Ga", 0.1667, 0.6667, 0.169], ["Ga", 0.3333, 1.0, 0.169], ["Ga", 0.1667, 0.1667, 0.169], ["Ga", 0.3333, 0.5, 0.169], ["Ga", 0.5, 0.8333, 0.169], ["Ga", 0.5, 0.3333, 0.169], ["Ga", 0.6667, 0.6667, 0.169], ["Ga", 0.8333, 1.0, 0.169], ["Ga", 0.6667, 0.1667, 0.169], ["Ga", 0.8333, 0.5, 0.169], ["Ga", 0.0, 0.8333, 0.169], ["Ga", 1.0, 0.3333, 0.169], ["N", 0.0, 0.5, 0.1829], ["N", 0.1667, 0.8333, 0.1829], ["N", 0.0, 0.0, 0.1829], ["N", 0.1667, 0.3333, 0.1829], ["N", 0.3333, 0.6667, 0.1829], ["N", 0.3333, 0.1667, 0.1829], ["N", 0.5, 0.5, 0.1829], ["N", 0.6667, 0.8333, 0.1829], ["N", 0.5, 0.0, 0.1829], ["N", 0.6667, 0.3333, 0.1829], ["N", 0.8333, 0.6667, 0.1829], ["N", 0.8333, 0.1667, 0.1829], ["Ga", 0.0, 0.5, 0.2254], ["Ga", 0.1667, 0.8333, 0.2254], ["Ga", 0.0, 0.0, 0.2254], ["Ga", 0.1667, 0.3333, 0.2254], ["Ga", 0.3333, 0.6667, 0.2254], ["Ga", 0.3333, 0.1667, 0.2254], ["Ga", 0.5, 0.5, 0.2254], ["Ga", 0.6667, 0.8333, 0.2254], ["Ga", 0.5, 0.0, 0.2254], ["Ga", 0.6667, 0.3333, 0.2254], ["Ga", 0.8333, 0.6667, 0.2254], ["Ga", 0.8333, 0.1667, 0.2254], ["N", 0.1667, 0.6667, 0.2393], ["N", 0.3333, 1.0, 0.2393], ["N", 0.1667, 0.1667, 0.2393], ["N", 0.3333, 0.5, 0.2393], ["N", 0.5, 0.8333, 0.2393], ["N", 0.5, 0.3333, 0.2393], ["N", 0.6667, 0.6667, 0.2393], ["N", 0.8333, 1.0, 0.2393], ["N", 0.6667, 0.1667, 0.2393], ["N", 0.8333, 0.5, 0.2393], ["N", 0.0, 0.8333, 0.2393], ["N", 1.0, 0.3333, 0.2393], ["H", 0.3333, 1.0, 0.2614], ["H", 0.1667, 0.1667, 0.2614], ["H", 0.3333, 0.5, 0.2614], ["H", 0.5, 0.8333, 0.2614], ["H", 0.6667, 0.6667, 0.2614], ["H", 0.6667, 0.1667, 0.2614], ["H", 0.8333, 0.5, 0.2614], ["H", 0.0, 0.8333, 0.2614], ["H", 1.0, 0.3333, 0.2614], ["O", 0.3336, 0.7003, 0.7553], ["O", 0.8495, 0.5087, 0.8086], ["Ta", 0.6768, 0.1827, 0.671], ["O", 0.7924, 0.6655, 0.9646], ["Ti", 0.6798, 0.5126, 0.9386], ["O", 0.1726, 0.9781, 0.6908], ["O", 0.7916, 0.3827, 0.8611], ["Ta", 0.2178, 0.0461, 0.8849], ["O", 0.8513, 0.6627, 0.6491], ["O", 0.063, 0.1367, 0.7485], ["Ti", 0.3603, 0.3784, 0.9317], ["N", 0.299, 0.1062, 0.744], ["O", 0.3427, 0.8775, 0.8046], ["O", 0.7175, 0.8846, 0.7292], ["Ti", 0.1247, 0.7294, 0.8744], ["O", 0.5212, 0.5938, 0.7507], ["O", 0.6044, 0.8772, 0.7919], ["O", 0.1996, 0.6263, 0.8588], ["N", 0.8, 0.5981, 0.752], ["Ta", 0.6727, 0.7755, 0.879], ["Ta", 0.8557, 0.0728, 0.7234], ["O", 0.7989, 0.7283, 0.7019], ["O", 0.5148, 0.3681, 0.9166], ["O", 0.5948, 0.8305, 0.9104], ["Ti", 0.2308, 0.9418, 0.8159], ["O", 0.7708, 0.682, 0.823], ["Ta", 0.7716, 0.0537, 0.7955], ["O", 0.9511, 0.9512, 0.9572], ["O", 0.313, 0.4264, 0.8491], ["Ti", 0.1476, 0.3542, 0.6846], ["O", 0.0307, 0.5148, 0.9627], ["O", 0.095, 0.8074, 0.9618], ["O", 0.9375, 0.273, 0.8538], ["N", 0.7234, 0.1834, 0.8104], ["Ti", 0.4679, 0.1317, 0.7368], ["O", 0.6657, 0.365, 0.9601], ["O", 0.1588, 0.6822, 0.9115], ["Ta", 0.85, 0.2768, 0.8925], ["O", 0.1831, 0.2077, 0.9148], ["N", 0.6709, 0.6019, 0.8791], ["Ti", 0.3422, 0.9896, 0.6699], ["O", 0.9684, 0.9889, 0.706], ["O", 0.5826, 0.4416, 0.7049], ["N", 0.2214, 0.9172, 0.8567], ["Ti", 0.49, 0.6913, 0.9415], ["O", 0.615, 0.292, 0.7515], ["Ta", 0.1724, 0.5575, 0.9363], ["N", 0.3364, 0.6816, 0.9602], ["O", 0.6515, 0.815, 0.6469], ["Ti", 0.2058, 0.6876, 0.675], ["O", 0.688, 0.3546, 0.6497], ["Ti", 0.7142, 0.72, 0.7391], ["O", 0.0637, 0.8243, 0.7952], ["Ta", 0.3739, 0.3057, 0.8316], ["O", 0.1799, 0.3589, 0.9578], ["O", 0.4958, 0.708, 0.8602], ["O", 0.0798, 0.0773, 0.8634], ["Ti", 0.0365, 0.2289, 0.9298], ["O", 0.0799, 0.8762, 0.9045], ["O", 0.5664, 0.4114, 0.8297], ["Ta", 0.9543, 0.7875, 0.9368], ["O", 0.0214, 0.3818, 0.7981], ["N", 0.5057, 0.5289, 0.9565], ["O", 0.2399, 0.296, 0.8004], ["Ti", 0.933, 0.0945, 0.8585], ["N", 0.2805, 0.298, 0.6982], ["O", 0.9865, 0.2366, 0.6997], ["N", 0.5168, 0.0376, 0.6501], ["O", 0.9726, 0.9412, 0.6476], ["Ta", 0.8737, 0.6951, 0.7889], ["O", 0.3244, 0.1275, 0.8125], ["Ta", 0.5109, 0.1869, 0.9356], ["O", 0.3676, 0.0701, 0.9102], ["O", 0.8501, 0.5992, 0.9197], ["O", 0.6801, 0.2273, 0.9125], ["O", 0.358, 0.2185, 0.8667], ["O", 0.511, 0.0581, 0.961], ["O", 0.8204, 0.8336, 0.9123], ["O", 0.0169, 0.5205, 0.6483], ["Ta", 0.496, 0.6658, 0.6633], ["O", 0.0252, 0.6889, 0.6882], ["Ta", 0.0862, 0.2654, 0.7797], ["O", 0.2103, 0.5405, 0.6997], ["Ta", 0.9691, 0.8452, 0.6811], ["N", 0.4815, 0.4876, 0.6504], ["O", 0.812, 0.1886, 0.6468], ["Ta", 0.7498, 0.543, 0.8507], ["N", 0.3382, 0.5319, 0.9119], ["Ti", 0.7145, 0.4391, 0.7291], ["O", 0.4942, 0.9928, 0.7513], ["O", 0.8168, 0.818, 0.7725], ["Ta", 0.869, 0.3549, 0.8223], ["Ta", 0.4442, 0.332, 0.6768], ["O", 0.2114, 0.8421, 0.6462], ["O", 0.4846, 0.6723, 0.7028], ["Ti", 0.3243, 0.5682, 0.8702], ["Ti", 0.8827, 0.5322, 0.6686], ["O", 0.3712, 0.2181, 0.9587], ["O", 0.3256, 0.8434, 0.6935], ["N", 0.8727, 0.1131, 0.8994], ["N", 0.0184, 0.378, 0.9134], ["O", 0.7801, 0.9217, 0.8519], ["N", 0.8525, 0.1478, 0.7611], ["O", 0.7158, 0.1011, 0.7033], ["N", 0.6498, 0.8385, 0.9626], ["O", 0.8781, 0.1412, 0.958], ["N", 0.3363, 0.6695, 0.6484], ["Ti", 0.1761, 0.1125, 0.7199], ["Ti", 0.7799, 0.9511, 0.9372], ["O", 0.9517, 0.6549, 0.8607], ["O", 0.8049, 0.3971, 0.6986], ["O", 0.4872, 0.1673, 0.6947], ["O", 0.1452, 0.3323, 0.647], ["Ti", 0.4449, 0.8593, 0.777], ["Ta", 0.3534, 0.5702, 0.7353], ["O", 0.2031, 0.4107, 0.7521], ["O", 0.9525, 0.1114, 0.8127], ["O", 0.3565, 0.1728, 0.6488]]}, "structure_after_r2scan": {"lattice_angstrom": [[9.567, 5.524, 0.0], [-9.567, 5.524, 0.0], [0.0, 0.0, 46.095]], "sites_fractional": [["Ga", 0.0047, 0.4997, 0.6075], ["Ga", 0.172, 0.8327, 0.6071], ["Ga", 0.0006, 0.9946, 0.6096], ["Ga", 0.1677, 0.3325, 0.6078], ["Ga", 0.3345, 0.6668, 0.608], ["Ga", 0.3365, 0.1655, 0.6087], ["Ga", 0.5, 0.4956, 0.6087], ["Ga", 0.6695, 0.8343, 0.6077], ["Ga", 0.5053, 0.0023, 0.6096], ["Ga", 0.6701, 0.3339, 0.6091], ["Ga", 0.8375, 0.6675, 0.609], ["Ga", 0.8354, 0.1692, 0.608], ["N", 0.1689, 0.6654, 0.5938], ["N", 0.3376, 0.0011, 0.5945], ["N", 0.1675, 0.1631, 0.5958], ["N", 0.3353, 0.4988, 0.5943], ["N", 0.5027, 0.8353, 0.5945], ["N", 0.5027, 0.3322, 0.5949], ["N", 0.6691, 0.6648, 0.5952], ["N", 0.8371, 0.0015, 0.5956], ["N", 0.6689, 0.1686, 0.5941], ["N", 0.8365, 0.5002, 0.595], ["N", 0.0038, 0.8312, 0.5944], ["N", 0.0018, 0.3333, 0.5941], ["Ga", 0.167, 0.6665, 0.5518], ["Ga", 0.3346, 0.0006, 0.5524], ["Ga", 0.1667, 0.1658, 0.5529], ["Ga", 0.3337, 0.5, 0.5523], ["Ga", 0.5002, 0.8342, 0.5524], ["Ga", 0.5006, 0.3333, 0.5525], ["Ga", 0.667, 0.6661, 0.5526], ["Ga", 0.8341, 0.0005, 0.5527], ["Ga", 0.6664, 0.1668, 0.5523], ["Ga", 0.8335, 0.5, 0.5526], ["Ga", 0.0004, 0.8329, 0.5523], ["Ga", 0.0, 0.3334, 0.5521], ["N", 0.0, 0.5, 0.5385], ["N", 0.1667, 0.8333, 0.5385], ["N", 0.0, 0.0, 0.5385], ["N", 0.1667, 0.3333, 0.5385], ["N", 0.3333, 0.6667, 0.5385], ["N", 0.3333, 0.1667, 0.5385], ["N", 0.5, 0.5, 0.5385], ["N", 0.6667, 0.8333, 0.5385], ["N", 0.5, 0.0, 0.5385], ["N", 0.6667, 0.3333, 0.5385], ["N", 0.8333, 0.6667, 0.5385], ["N", 0.8333, 0.1667, 0.5385], ["Ga", 0.0, 0.5, 0.496], ["Ga", 0.1667, 0.8333, 0.496], ["Ga", 0.0, 0.0, 0.496], ["Ga", 0.1667, 0.3333, 0.496], ["Ga", 0.3333, 0.6667, 0.496], ["Ga", 0.3333, 0.1667, 0.496], ["Ga", 0.5, 0.5, 0.496], ["Ga", 0.6667, 0.8333, 0.496], ["Ga", 0.5, 0.0, 0.496], ["Ga", 0.6667, 0.3333, 0.496], ["Ga", 0.8333, 0.6667, 0.496], ["Ga", 0.8333, 0.1667, 0.496], ["N", 0.1667, 0.6667, 0.4821], ["N", 0.3333, 1.0, 0.4821], ["N", 0.1667, 0.1667, 0.4821], ["N", 0.3333, 0.5, 0.4821], ["N", 0.5, 0.8333, 0.4821], ["N", 0.5, 0.3333, 0.4821], ["N", 0.6667, 0.6667, 0.4821], ["N", 0.8333, 1.0, 0.4821], ["N", 0.6667, 0.1667, 0.4821], ["N", 0.8333, 0.5, 0.4821], ["N", 0.0, 0.8333, 0.4821], ["N", 1.0, 0.3333, 0.4821], ["Ga", 0.1667, 0.6667, 0.4397], ["Ga", 0.3333, 1.0, 0.4397], ["Ga", 0.1667, 0.1667, 0.4397], ["Ga", 0.3333, 0.5, 0.4397], ["Ga", 0.5, 0.8333, 0.4397], ["Ga", 0.5, 0.3333, 0.4397], ["Ga", 0.6667, 0.6667, 0.4397], ["Ga", 0.8333, 1.0, 0.4397], ["Ga", 0.6667, 0.1667, 0.4397], ["Ga", 0.8333, 0.5, 0.4397], ["Ga", 0.0, 0.8333, 0.4397], ["Ga", 1.0, 0.3333, 0.4397], ["N", 0.0, 0.5, 0.4258], ["N", 0.1667, 0.8333, 0.4258], ["N", 0.0, 0.0, 0.4258], ["N", 0.1667, 0.3333, 0.4258], ["N", 0.3333, 0.6667, 0.4258], ["N", 0.3333, 0.1667, 0.4258], ["N", 0.5, 0.5, 0.4258], ["N", 0.6667, 0.8333, 0.4258], ["N", 0.5, 0.0, 0.4258], ["N", 0.6667, 0.3333, 0.4258], ["N", 0.8333, 0.6667, 0.4258], ["N", 0.8333, 0.1667, 0.4258], ["Ga", 0.0, 0.5, 0.3833], ["Ga", 0.1667, 0.8333, 0.3833], ["Ga", 0.0, 0.0, 0.3833], ["Ga", 0.1667, 0.3333, 0.3833], ["Ga", 0.3333, 0.6667, 0.3833], ["Ga", 0.3333, 0.1667, 0.3833], ["Ga", 0.5, 0.5, 0.3833], ["Ga", 0.6667, 0.8333, 0.3833], ["Ga", 0.5, 0.0, 0.3833], ["Ga", 0.6667, 0.3333, 0.3833], ["Ga", 0.8333, 0.6667, 0.3833], ["Ga", 0.8333, 0.1667, 0.3833], ["N", 0.1667, 0.6667, 0.3694], ["N", 0.3333, 1.0, 0.3694], ["N", 0.1667, 0.1667, 0.3694], ["N", 0.3333, 0.5, 0.3694], ["N", 0.5, 0.8333, 0.3694], ["N", 0.5, 0.3333, 0.3694], ["N", 0.6667, 0.6667, 0.3694], ["N", 0.8333, 1.0, 0.3694], ["N", 0.6667, 0.1667, 0.3694], ["N", 0.8333, 0.5, 0.3694], ["N", 0.0, 0.8333, 0.3694], ["N", 1.0, 0.3333, 0.3694], ["H", 0.3333, 1.0, 0.3473], ["H", 0.1667, 0.1667, 0.3473], ["H", 0.3333, 0.5, 0.3473], ["H", 0.5, 0.8333, 0.3473], ["H", 0.6667, 0.6667, 0.3473], ["H", 0.6667, 0.1667, 0.3473], ["H", 0.8333, 0.5, 0.3473], ["H", 0.0, 0.8333, 0.3473], ["H", 1.0, 0.3333, 0.3473], ["Ga", 0.0007, 0.502, 0.0019], ["Ga", 0.1579, 0.83, 0.0002], ["Ga", 0.9906, 0.9922, 0.9981], ["Ga", 0.1667, 0.337, 0.999], ["Ga", 0.3319, 0.6703, 0.0008], ["Ga", 0.3341, 0.1705, 0.9983], ["Ga", 0.4995, 0.5038, 0.9985], ["Ga", 0.6618, 0.8326, 0.0027], ["Ga", 0.4989, 0.003, 0.0001], ["Ga", 0.6669, 0.3364, 0.0008], ["Ga", 0.8256, 0.6664, 0.0037], ["Ga", 0.8375, 0.1628, 0.998], ["N", 0.166, 0.6699, 0.015], ["N", 0.3281, 0.0003, 0.0126], ["N", 0.1616, 0.1641, 0.011], ["N", 0.3319, 0.5004, 0.0139], ["N", 0.4962, 0.838, 0.015], ["N", 0.4995, 0.3362, 0.0138], ["N", 0.6591, 0.6653, 0.0161], ["N", 0.8323, 0.999, 0.0146], ["N", 0.6721, 0.1697, 0.0126], ["N", 0.8331, 0.5009, 0.0145], ["N", 0.9945, 0.8334, 0.0151], ["N", 0.9984, 0.3312, 0.0134], ["Ga", 0.1672, 0.6677, 0.0567], ["Ga", 0.3324, 0.0001, 0.0556], ["Ga", 0.1657, 0.166, 0.0549], ["Ga", 0.3336, 0.4999, 0.056], ["Ga", 0.4991, 0.834, 0.0567], ["Ga", 0.4997, 0.3343, 0.056], ["Ga", 0.6647, 0.6659, 0.0573], ["Ga", 0.834, 0.0003, 0.0564], ["Ga", 0.6683, 0.1671, 0.0557], ["Ga", 0.8333, 0.4998, 0.0568], ["Ga", 0.9998, 0.8343, 0.0568], ["Ga", 0.9997, 0.3322, 0.0559], ["N", 0.0, 0.5, 0.0702], ["N", 0.1667, 0.8333, 0.0702], ["N", 0.0, 0.0, 0.0702], ["N", 0.1667, 0.3333, 0.0702], ["N", 0.3333, 0.6667, 0.0702], ["N", 0.3333, 0.1667, 0.0702], ["N", 0.5, 0.5, 0.0702], ["N", 0.6667, 0.8333, 0.0702], ["N", 0.5, 0.0, 0.0702], ["N", 0.6667, 0.3333, 0.0702], ["N", 0.8333, 0.6667, 0.0702], ["N", 0.8333, 0.1667, 0.0702], ["Ga", 0.0, 0.5, 0.1127], ["Ga", 0.1667, 0.8333, 0.1127], ["Ga", 0.0, 0.0, 0.1127], ["Ga", 0.1667, 0.3333, 0.1127], ["Ga", 0.3333, 0.6667, 0.1127], ["Ga", 0.3333, 0.1667, 0.1127], ["Ga", 0.5, 0.5, 0.1127], ["Ga", 0.6667, 0.8333, 0.1127], ["Ga", 0.5, 0.0, 0.1127], ["Ga", 0.6667, 0.3333, 0.1127], ["Ga", 0.8333, 0.6667, 0.1127], ["Ga", 0.8333, 0.1667, 0.1127], ["N", 0.1667, 0.6667, 0.1266], ["N", 0.3333, 1.0, 0.1266], ["N", 0.1667, 0.1667, 0.1266], ["N", 0.3333, 0.5, 0.1266], ["N", 0.5, 0.8333, 0.1266], ["N", 0.5, 0.3333, 0.1266], ["N", 0.6667, 0.6667, 0.1266], ["N", 0.8333, 1.0, 0.1266], ["N", 0.6667, 0.1667, 0.1266], ["N", 0.8333, 0.5, 0.1266], ["N", 0.0, 0.8333, 0.1266], ["N", 1.0, 0.3333, 0.1266], ["Ga", 0.1667, 0.6667, 0.169], ["Ga", 0.3333, 1.0, 0.169], ["Ga", 0.1667, 0.1667, 0.169], ["Ga", 0.3333, 0.5, 0.169], ["Ga", 0.5, 0.8333, 0.169], ["Ga", 0.5, 0.3333, 0.169], ["Ga", 0.6667, 0.6667, 0.169], ["Ga", 0.8333, 1.0, 0.169], ["Ga", 0.6667, 0.1667, 0.169], ["Ga", 0.8333, 0.5, 0.169], ["Ga", 0.0, 0.8333, 0.169], ["Ga", 1.0, 0.3333, 0.169], ["N", 0.0, 0.5, 0.1829], ["N", 0.1667, 0.8333, 0.1829], ["N", 0.0, 0.0, 0.1829], ["N", 0.1667, 0.3333, 0.1829], ["N", 0.3333, 0.6667, 0.1829], ["N", 0.3333, 0.1667, 0.1829], ["N", 0.5, 0.5, 0.1829], ["N", 0.6667, 0.8333, 0.1829], ["N", 0.5, 0.0, 0.1829], ["N", 0.6667, 0.3333, 0.1829], ["N", 0.8333, 0.6667, 0.1829], ["N", 0.8333, 0.1667, 0.1829], ["Ga", 0.0, 0.5, 0.2254], ["Ga", 0.1667, 0.8333, 0.2254], ["Ga", 0.0, 0.0, 0.2254], ["Ga", 0.1667, 0.3333, 0.2254], ["Ga", 0.3333, 0.6667, 0.2254], ["Ga", 0.3333, 0.1667, 0.2254], ["Ga", 0.5, 0.5, 0.2254], ["Ga", 0.6667, 0.8333, 0.2254], ["Ga", 0.5, 0.0, 0.2254], ["Ga", 0.6667, 0.3333, 0.2254], ["Ga", 0.8333, 0.6667, 0.2254], ["Ga", 0.8333, 0.1667, 0.2254], ["N", 0.1667, 0.6667, 0.2393], ["N", 0.3333, 1.0, 0.2393], ["N", 0.1667, 0.1667, 0.2393], ["N", 0.3333, 0.5, 0.2393], ["N", 0.5, 0.8333, 0.2393], ["N", 0.5, 0.3333, 0.2393], ["N", 0.6667, 0.6667, 0.2393], ["N", 0.8333, 1.0, 0.2393], ["N", 0.6667, 0.1667, 0.2393], ["N", 0.8333, 0.5, 0.2393], ["N", 0.0, 0.8333, 0.2393], ["N", 1.0, 0.3333, 0.2393], ["H", 0.3333, 1.0, 0.2614], ["H", 0.1667, 0.1667, 0.2614], ["H", 0.3333, 0.5, 0.2614], ["H", 0.5, 0.8333, 0.2614], ["H", 0.6667, 0.6667, 0.2614], ["H", 0.6667, 0.1667, 0.2614], ["H", 0.8333, 0.5, 0.2614], ["H", 0.0, 0.8333, 0.2614], ["H", 1.0, 0.3333, 0.2614], ["O", 0.3339, 0.6858, 0.7554], ["O", 0.8461, 0.4916, 0.8086], ["Ta", 0.6804, 0.1794, 0.6715], ["O", 0.7883, 0.6567, 0.9646], ["Ti", 0.6765, 0.5022, 0.9377], ["O", 0.1761, 0.9725, 0.6915], ["O", 0.7822, 0.362, 0.8608], ["Ta", 0.2156, 0.0239, 0.8838], ["O", 0.8565, 0.6604, 0.6493], ["O", 0.0608, 0.1217, 0.7488], ["Ti", 0.3537, 0.3645, 0.9309], ["N", 0.3023, 0.1032, 0.744], ["O", 0.3427, 0.8526, 0.8064], ["O", 0.7238, 0.877, 0.7302], ["Ti", 0.1233, 0.7034, 0.8737], ["O", 0.5237, 0.583, 0.751], ["O", 0.6036, 0.8614, 0.7917], ["O", 0.1939, 0.5998, 0.8582], ["N", 0.7991, 0.5823, 0.7524], ["Ta", 0.6713, 0.7596, 0.8791], ["Ta", 0.8587, 0.0651, 0.7235], ["O", 0.808, 0.7223, 0.7026], ["O", 0.5096, 0.3548, 0.9167], ["O", 0.5931, 0.8152, 0.9102], ["Ti", 0.2313, 0.9201, 0.8158], ["O", 0.7731, 0.6684, 0.8246], ["Ta", 0.7712, 0.0381, 0.7952], ["O", 0.9468, 0.942, 0.9577], ["O", 0.3102, 0.4016, 0.8511], ["Ti", 0.1509, 0.3501, 0.6842], ["O", 0.031, 0.5107, 0.9631], ["O", 0.0932, 0.7998, 0.9624], ["O", 0.9357, 0.2597, 0.8546], ["N", 0.7206, 0.1639, 0.8109], ["Ti", 0.4682, 0.1205, 0.7365], ["O", 0.6614, 0.3568, 0.9601], ["O", 0.159, 0.6723, 0.9116], ["Ta", 0.8448, 0.2617, 0.8926], ["O", 0.1824, 0.2032, 0.9158], ["N", 0.6706, 0.5857, 0.8809], ["Ti", 0.3454, 0.9848, 0.6698], ["O", 0.9712, 0.9836, 0.7053], ["O", 0.5851, 0.435, 0.7053], ["N", 0.2187, 0.8933, 0.8567], ["Ti", 0.4871, 0.6786, 0.9413], ["O", 0.6151, 0.2782, 0.7517], ["Ta", 0.1676, 0.5434, 0.9363], ["N", 0.3337, 0.6681, 0.96], ["O", 0.653, 0.8106, 0.6475], ["Ti", 0.2078, 0.682, 0.676], ["O", 0.687, 0.3499, 0.6499], ["Ti", 0.7184, 0.7094, 0.7396], ["O", 0.0627, 0.8022, 0.7959], ["Ta", 0.3718, 0.285, 0.8317], ["O", 0.1752, 0.3536, 0.9579], ["O", 0.4947, 0.6891, 0.8603], ["O", 0.0787, 0.0621, 0.8643], ["Ti", 0.0309, 0.2168, 0.9299], ["O", 0.0776, 0.8661, 0.9051], ["O", 0.564, 0.396, 0.8301], ["Ta", 0.9521, 0.7769, 0.937], ["O", 0.0199, 0.3668, 0.7987], ["N", 0.5037, 0.5197, 0.9563], ["O", 0.2349, 0.2753, 0.8016], ["Ti", 0.9329, 0.0809, 0.8579], ["N", 0.2858, 0.2974, 0.6987], ["O", 0.9935, 0.2334, 0.7008], ["N", 0.5189, 0.0327, 0.6505], ["O", 0.9791, 0.9402, 0.6478], ["Ta", 0.8725, 0.6767, 0.79], ["O", 0.3233, 0.1057, 0.8129], ["Ta", 0.5051, 0.1749, 0.9353], ["O", 0.3628, 0.0522, 0.9106], ["O", 0.8522, 0.5878, 0.921], ["O", 0.6757, 0.2162, 0.9131], ["O", 0.3574, 0.1992, 0.8669], ["O", 0.5081, 0.0501, 0.9614], ["O", 0.8176, 0.8208, 0.913], ["O", 0.0168, 0.5143, 0.6485], ["Ta", 0.4977, 0.6614, 0.6639], ["O", 0.0289, 0.6815, 0.6889], ["Ta", 0.0854, 0.2521, 0.7799], ["O", 0.2127, 0.5345, 0.7002], ["Ta", 0.9747, 0.8416, 0.6809], ["N", 0.4834, 0.4834, 0.6508], ["O", 0.8149, 0.1854, 0.6473], ["Ta", 0.7458, 0.5251, 0.8515], ["N", 0.3346, 0.5194, 0.9119], ["Ti", 0.714, 0.4254, 0.7292], ["O", 0.4887, 0.9806, 0.7525], ["O", 0.815, 0.7993, 0.7737], ["Ta", 0.8651, 0.3372, 0.8224], ["Ta", 0.4472, 0.328, 0.6768], ["O", 0.2105, 0.8372, 0.6467], ["O", 0.4882, 0.6656, 0.7032], ["Ti", 0.3234, 0.5485, 0.8701], ["Ti", 0.8849, 0.5283, 0.6689], ["O", 0.3671, 0.207, 0.9589], ["O", 0.3274, 0.8389, 0.6938], ["N", 0.8704, 0.1012, 0.9001], ["N", 0.0131, 0.3662, 0.9137], ["O", 0.7789, 0.909, 0.8526], ["N", 0.8556, 0.1382, 0.7614], ["O", 0.7186, 0.0953, 0.7036], ["N", 0.6436, 0.8293, 0.9627], ["O", 0.8743, 0.1306, 0.9585], ["N", 0.3366, 0.6625, 0.649], ["Ti", 0.1795, 0.1089, 0.72], ["Ti", 0.7767, 0.9387, 0.9375], ["O", 0.9473, 0.6312, 0.862], ["O", 0.8065, 0.3876, 0.6983], ["O", 0.4899, 0.1606, 0.6947], ["O", 0.1448, 0.3225, 0.6468], ["Ti", 0.4442, 0.8439, 0.7773], ["Ta", 0.356, 0.5566, 0.7355], ["O", 0.2074, 0.3982, 0.7533], ["O", 0.951, 0.0953, 0.8132], ["O", 0.357, 0.1681, 0.6492]]}, "definitions": "The barrier for holes is the channel's valence edge less the insulator's, and that for electrons is the insulator's conduction edge less the channel's. By our own rule, the glass's valence edge passes over one filled level for every 20 anions, which in oxides usually puts it 0.2 to 0.7 eV under the highest, and with nitrogen can put it further. Its conduction edge passes over up to as many empty levels that are spread over fewer than ten atoms.", "run_times": ["r²SCAN and HSE06 on the channel's crystal (4 atoms): 11 s on 16 vCPUs (Intel Xeon).", "melt, quench and vibrations of the glass with PET-MAD, 6 runs (103 atoms): 1,838 to 2,485 s each on 4 vCPUs (AMD EPYC).", "r²SCAN relaxation of the glass in the DFT code, 6 runs (103 atoms): 249 to 842 s each on 16 vCPUs (AMD EPYC, Intel Xeon).", "levels of the glass in the DFT code, once with HSE06 and twice with dielectric-dependent PBE0, 6 runs (103 atoms): 284 to 391 s each on 16 vCPUs (AMD EPYC, Intel Xeon).", "melt and quench of the insulator on the channel with PET-MAD, 10 runs (286 atoms): 745 to 3,928 s each on 16 vCPUs (AMD EPYC, Intel Xeon).", "r²SCAN relaxation of the stack in the DFT code, 10 runs (376 atoms): 342 to 1,274 s each on 16 vCPUs (AMD EPYC, Intel Xeon)."]}